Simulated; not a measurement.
{"formula": "Mn(PO4)F", "space_group": "P-1", "property": "electronic permittivity and Born charges", "method": {"name": "HSE06 perturbation theory, with the ions held, on the structure from r²SCAN+U (U = 1.7 eV on Mn), in its magnetic order", "program": "dft", "known_error": "In our tests of HSE06 on 15 magnetic insulators, beside four in which it gave no value or didn't finish, the electronic permittivity was typically 6% from the measured one, and no crystal's mean error was much over 10%, except in two compounds of Eu, whose values were 20 and 51% too high."}, "notes": ["The indices and the reflectance, at normal incidence, hold well below the gap and above the vibrations, and the polarisability is by Clausius and Mossotti's relation. A single permittivity is a mean over directions, and the single index and the reflectance follow from the mean electronic permittivity. The principal indices are listed lowest first, and the birefringence is their spread.", "Tensors have x along a and y in the plane of a and b, and a Born tensor is that of the atom at its site's listed position, with a row for each direction of the field. An element's sites are numbered in the structure's order.", "The structure's stability wasn't tested in HSE06.", "The remaining notes are on the crystal's structure and ground state.", "In our tests on oxides, the gap in r²SCAN with a U missed measured ones by 0.5 eV on average, and was about as often too wide as too narrow.", "r²SCAN+U can choose the wrong magnetic order, or give one to a crystal that really has none."], "caution": "Some of these results are doubtful; see the notes after them.", "values": {"electronic_permittivity": 4.34, "refractive_index": 2.08, "principal_refractive_indices": [1.948, 2.076, 2.219], "birefringence": 0.271, "reflectance_below_the_gap": 0.124, "electronic_polarisability_Å3_per_formula_unit": 9.82, "electronic_permittivity_tensor": [[4.28, 0.02, -0.24], [0.02, 4.53, -0.48], [-0.24, -0.48, 4.22]], "born_charges_e": [{"site": "Mn1", "mean": 4.81, "tensor": [[3.19, -0.43, 0.17], [0.57, 5.97, -0.35], [-0.1, 0.2, 5.26]]}, {"site": "Mn2", "mean": 4.94, "tensor": [[6.07, 0.41, 0.52], [0.43, 3.59, 0.1], [-0.57, -0.65, 5.15]]}, {"site": "P", "mean": 5.26, "tensor": [[5.03, 0.44, -1.79], [-1.05, 5.56, -0.6], [0.85, -0.29, 5.19]]}, {"site": "O1", "mean": -2.3, "tensor": [[-1.14, -0.51, 0.33], [-0.04, -3.83, 1.58], [0, 1.56, -1.93]]}, {"site": "O2", "mean": -2.09, "tensor": [[-1.38, 0.88, 0.68], [0.83, -2.86, -1.29], [0.37, -1.28, -2.04]]}, {"site": "O3", "mean": -2.39, "tensor": [[-3.64, -1.13, 2.02], [-0.86, -1.5, 0.62], [1.27, 0.58, -2.03]]}, {"site": "O4", "mean": -2.07, "tensor": [[-2.84, 0.57, -0.89], [0.95, -1.51, 0.56], [-1.36, 0.49, -1.85]]}, {"site": "F", "mean": -1.28, "tensor": [[-0.66, -0.25, -0.69], [-0.33, -0.64, -0.76], [-0.79, -0.83, -2.55]]}]}, "structure": {"cell": {"a": 5.014, "b": 5.062, "c": 7.04, "alpha": 109.58, "beta": 106.96, "gamma": 97.06}, "sites": [["Mn", "1a", 0, 0, 0], ["Mn", "1h", 0.5, 0.5, 0.5], ["P", "2i", 0.0599, 0.3805, 0.7364], ["O", "2i", 0.1458, 0.1658, 0.8395], ["O", "2i", 0.1617, 0.6906, 0.9088], ["O", "2i", 0.2051, 0.3467, 0.569], ["O", "2i", 0.2687, 0.7052, 0.3782], ["F", "2i", 0.3537, 0.183, 0.2323]], "relaxed_in": "r²SCAN+U (U = 1.7 eV on Mn)", "starting_structure": "a calculated one from the Materials Project"}, "ground_state": {"method": "r²SCAN+U", "program": "dft", "energy_above_hull_meV_per_atom": 31, "magnetic_order": "ferromagnetic"}, "notes_on_the_results": {"notes": ["Where the gap without exact exchange is narrow or closed, as it is here, HSE06's electronic permittivity can be far off."]}, "run_times": {"this_property": ["HSE06 single point (14 atoms, 60 k-points, spin-polarised): 23 s on 16 vCPUs (AMD EPYC).", "HSE06 DFPT permittivity and Born charges with their ground state (14 atoms, 60 k-points, further k-points of its own for the field's response, spin-polarised): 5.5 min on 32 vCPUs (AMD EPYC).", "Together these used 3.0 vCPU-hours."]}}